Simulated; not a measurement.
{"step": "Si2H6* → 2 SiH3*", "covered_by": "hfac*, 2 in the cell, or 1.3 a nm²", "abbreviations": {"hfac": "hexafluoroacetylacetonate, C5HO2F6"}, "face": "Rh(111)", "about": "Part of a network of reactions for the thermal atomic layer deposition of Rh on itself. The slab was cut from the crystal at rev-vdW-DF2's lattice (a = 3.811 Å), and is 6.6 Å thick, with its lowest 50% of atoms held. In rev-vdW-DF2's tests of this slab with Cl, CO and an adatom, a finer k-mesh than the energies' moved an energy of adsorption by up to 0.01 eV (0.6%), a wider cell (where the site was the same) by 0.04 eV (2.1%), and more held layers by 0.06 eV (3.0%), where the percentages are of those energies' mean size. The clean slab has no moment in rev-vdW-DF2, but r²SCAN+rVV10 has a magnetic state that is 3 meV an atom lower, which isn't used.", "method": "Plane-wave PAW DFT in our DFT code. rev-vdW-DF2 made the structures and vibrations, from starts that learned potentials proposed, and r²SCAN+rVV10, optB88-vdW and RPBE are single points on those structures. optB88-vdW is close kin to rev-vdW-DF2, so their agreement shows little. RPBE has no dispersion, so it binds large fragments too weakly, to the slab and to each other. A star marks what is adsorbed. Energies are electronic, with no zero-point energy unless they say so. PET-MAD ran with D3 dispersion. The slab is Rh100, with its lowest 50 atoms held, in a cell of 1.57 nm² by 27.5 Å, with a dipole correction. Its k-mesh is 2×2 shifted for structures and 3×3 for energies, which are extrapolated from a Gaussian smearing of 0.2 eV. Each energy had a search for lower electronic states. rev-vdW-DF2's also tested for a magnet, and the other methods have spin only where it found one. In a bond or a structure the slab's atoms are marked (s) and the layer's (l), and z is from the slab's highest atom under the layer alone. Atoms count as bonded within 1.22 times the sum of their covalent radii plus 0.1 Å, and hollows of different stacking aren't told apart. Wavenumbers are with the slab held still, so by the reduced mass the stretch of a bond to one of its atoms is too low, by up to about half where that atom is much the lighter. The layer is held still too, so the stretch of a heavy atom's bond to one of its light atoms can be several times too low. The layer's copies are spectators, and whatever the equation names is added to them. Every structure has that same count, which stay whole on the slab but are arranged anew, and its energy is taken against the layer alone, as its own search arranged it, which needn't be the lowest way. What is added can squeeze the spectators into the rest of a small cell, which can cost more than on a wide face at this coverage. Only a metal atom that is added, bare or in a complex, may bond to spectators, and not if one of its ligands is their like. Any other bond to one counts as another species, and so as another step. Whether such a layer would form, or last at a process's temperature, isn't tested here. Each reactant and product is at its lowest found, in a cell of its own with the whole layer. But Si2H6* was sought by landing the free molecule, so a lower form may lie behind a barrier. A path may pass through such a form, and the values still count from the given one.", "the_layer_alone_in_rev-vdW-DF2": {"copies_by_their_bonds": {"C to 1 Rh (×3); O to 1 Rh; O to 2 Rh": 2}}, "search": "The learned potential PET-MAD began 36 scans and 80 guesses with the bonds half made, and refined the lowest. DFT tried 2 of its lowest paths, and a lower one may exist. Moves between sites, of the spectators too, are taken to be faster than the step.", "known_errors": ["Against 15 barriers of small molecules on Ru, Rh, Ir and NiAl, derived from measurements (three are those of functionals that match molecular beams, one of them RPBE), the mean absolute error was 0.41 eV (46% of the mean size) in rev-vdW-DF2, 0.50 (55%) in r²SCAN+rVV10, 0.35 (39%) in optB88-vdW and 0.16 (18%) in RPBE. On average rev-vdW-DF2 put the 7 from the gas 0.56 eV (77%) too low, the 5 splittings on the surface 0.29 eV (31%) too low and the 3 recombinations 0.28 eV (22%) too high. In rev-vdW-DF2, 29 differences between them of over 0.2 eV (0.87 on average) were 58% off, and 86% had the right sign. So rev-vdW-DF2 missed our pass mark (0.2 eV and 25%, with differences under 50% off and 85% right in sign). RPBE met it. Trends between faces are barely tested. No measured case had a halogen, a precursor or a large ligand, or was on Mo or a silicide.", "That check is of clean faces. Among spectators only two values were checked, water's binding among O on Ru and CO's barrier to burning among O on Rh (with 0.44 of a layer, against the measured 0.5), and the mean absolute error was 0.18 eV (20% of the mean size) in rev-vdW-DF2, 0.33 (37%) in r²SCAN+rVV10, 0.18 (21%) in optB88-vdW and 0.27 (30%) in RPBE. These are too few for a pass.", "A lower arrangement may exist. A fragment that is no step's reactant has seldom had such a start.", "Of 161 random states and tops on covered faces, a search twice as long from another seed found one lower by over 0.1 eV for 29 (18%), by 1.12 eV at most, and only a higher one for 25. It found one for 1 of the 2 that had none.", "In 14 random cases with no spin in the narrower cells, VASP's r²SCAN+rVV10 gave the saddles' heights over their two ends within 0.008 eV of this program's on average (1.0% of their mean size), and 0.04 eV at worst."], "outcome": "On the lowest proposed path DFT couldn't converge this step's saddle, so the barrier is only an estimate, which may be too high or too low. The top is no stationary point: DFT relaxed it with its reacting coordinates held where PET-MAD's path was highest, and with springs on any other bond within the adsorbate that was about to part. Its distances from the slab were held too, as a first relaxation slid away from that point or was otherwise unsound. ", "reaction_energy_eV": {"covered": {"rev-vdW-DF2": -4.7, "r²SCAN+rVV10": -5.39, "optB88-vdW": -4.23, "RPBE": -3.47, "range": "1.92 eV, 43% of their mean size (1.16 eV without RPBE)", "signs": "agree"}}, "in_rev-vdW-DF2": {"apart": {"Si2H6*": "it lies clear of the slab", "SiH3*": "Si to 3 Rh; H to 1 Rh (×2)"}, "at_the_top": {"bonds_to_the_slab_Å": "none, and the nearest contact is 3.23 Å", "own_bonds_Å": {"Si1–H2": 1.48, "Si1–H3": 1.49, "Si1–H4": 1.5, "Si1–Si5": 2.42, "Si5–H6": 1.49, "Si5–H7": 1.5, "Si5–H8": 1.5}, "bader_charge_e": 0.05, "bader_charges_e": {"Si1": 1.98, "H2": -0.63, "H3": -0.64, "H4": -0.65, "Si5": 1.92, "H6": -0.64, "H7": -0.65, "H8": -0.64}, "work_function_eV": {"the_layer_alone": 5.93, "with_it": 5.89}, "wavenumbers_cm-1": "19 57 68 113 125 168 296 364 398 404 601 605 809 883 913 917 932 949 2083 2140 2148 2160 2174 2207", "to_the_nearest_spectators_Å": ["Si1–F(l) 3.06", "Si1–F(l) 3.19"], "structure_Å": "Si1 0.00 0.00 5.31; H2 -0.91 -0.93 4.59; H3 -0.76 1.22 5.71; H4 0.48 -0.68 6.55; Si5 1.98 0.68 4.10; H6 3.01 -0.39 4.12; H7 2.54 1.88 4.80; H8 1.72 1.06 2.67; F(l) -1.91 0.75 3.04; F(l) 0.56 -2.84 3.97"}}, "notes": ["Some of the clean face's values are from a cell of another width.", "Past the top further bonds part, to give SiH* + 5 H* + Si*, so the path doesn't end at the equation's products.", "In RPBE the reactant lies above the free molecule at this structure, so barriers and rates from that state mean little there."], "doubts": ["Some of these results are doubtful; see the notes after them."], "notes_on_the_results": {"doubts": ["On PET-MAD 46 of 56 starts of Si2H6* broke up, so it may split where it reaches the slab, as most of those starts put it in a ready hole in the layer. Its state is only the lowest that stayed whole."]}, "run_times": ["a search for a fragment's layers with the learned potential PET-MAD (184 atoms): 4,902 s on 16 vCPUs (AMD EPYC).", "anneals by molecular dynamics, and relaxations with a learned potential, and not DFT (128 atoms): 99 s on one shared H100.", "relaxations with a learned potential, and not DFT (128 atoms): 2 s on one shared H100.", "rev-vdW-DF2 relaxation of a slab in our DFT code, 4 runs (128 atoms): 282 to 428 s each on 16 vCPUs (AMD EPYC).", "rev-vdW-DF2 single point on a slab in our DFT code, with a search for lower electronic states, 2 runs (128 atoms): 351 to 1,895 s each on 16 vCPUs (AMD EPYC, Intel Xeon).", "a search for a fragment's poses with the learned potential PET-MAD (108 atoms): 312 s on 16 vCPUs (AMD EPYC).", "a search for a fragment's poses among spectators with the learned potential PET-MAD (136 atoms): 940 s on 16 vCPUs (Intel Xeon).", "a search for a step's saddles with the learned potential PET-MAD (136 atoms): 7,122 s on 16 vCPUs (Intel Xeon).", "rev-vdW-DF2 search for a saddle and its ends in our DFT code, with the learned potential PET-MAD choosing the steps (136 atoms): 15,112 s on 16 vCPUs (Intel Xeon).", "r²SCAN+rVV10 single point on a slab in our DFT code, with a search for lower electronic states, 2 runs (128 to 136 atoms): 606 to 736 s each on 16 vCPUs (AMD EPYC, Intel Xeon).", "optB88-vdW single point on a slab in our DFT code, with a search for lower electronic states, 2 runs (128 to 136 atoms): 154 to 187 s each on 16 vCPUs (AMD EPYC).", "RPBE single point on a slab in our DFT code, with a search for lower electronic states, 2 runs (128 to 136 atoms): 150 to 195 s each on 16 vCPUs (AMD EPYC).", "rev-vdW-DF2 relaxation of a held top in our DFT code, with the learned potential PET-MAD choosing the steps (136 atoms): 221 s on 16 vCPUs (AMD EPYC).", "a run of our DFT code that needed more memory (136 atoms): 1,302 s on 16 vCPUs (Intel Xeon).", "rev-vdW-DF2 single point on a slab in our DFT code, with a search for lower electronic states (136 atoms): 689 s on 32 vCPUs (AMD EPYC).", "rev-vdW-DF2 force constants of an adsorbate by finite differences in our DFT code, 2 runs (136 atoms): 1,018 to 1,078 s each on 16 vCPUs (AMD EPYC)."]}